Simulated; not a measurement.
{"subject": "Diffusion of one Zr adatom on Si(111), with one CH₃ on each top Si atom", "series": ["Adatoms on Si(111), with one CH₃ on each top Si atom, in which the adatom changes"], "substrate": "The cell has C₉H₃₆Si₅₄ and one adatom, in 11.53 × 11.53 Å at 120°, and is 26.4 Å high. The slab was cut from the bulk crystal, with 3 bilayers and an H-capped back. The lowest bilayer and its H are held. Its lattice constants are r²SCAN+rVV10's. The clean slab was relaxed in each semilocal method, also from one random shake, which found nothing lower by over 0.02 eV.", "method": {"r²SCAN+rVV10": "Plane-wave PAW in the DFT code, with a cutoff of 510 eV (the middle of a smooth one), 2 × 2 k-points centred on Γ, Gaussian smearing of 0.01 eV extrapolated to zero, and a dipole correction. Spin is collinear, with a free moment. Each site and saddle is converged to 0.03 eV/Å on DFT's own forces, and each saddle's DFT curvature along its path is negative or nearly zero, unless a doubt says otherwise. Forces had an SCF tolerance of 1e-6 eV an atom, which is looser than the default. Each energy had the default, and the program's search for lower electronic states.", "rev-vdW-DF2": "Converged in the same way in the same cell, with a cutoff of 510 eV. Its points began at r²SCAN+rVV10's, and it had no search of its own for other sites or paths.", "PBEsol": "Converged in the same way in the same cell, with a cutoff of 510 eV. Its points began at r²SCAN+rVV10's, and it had no search of its own for other sites or paths.", "HSE06+D3(BJ)": "Single points on r²SCAN+rVV10's structures, at 510 eV, with the search for lower electronic states. D3 has its published weights, under which its coefficients can jump along a path, so the barriers are HSE06's without it. Only each route's highest saddle was repeated.", "search": "The learned potential PET-MAD-S v1.6.0 and then PET-OMat-S v1.0.0, corrected to this case's 78 r²SCAN+rVV10 points, proposed the structures. From 8 unlike places it found 42 sites and traced 36 paths between sites. Exchange with the surface's atoms isn't covered. Those counts may include copies that differ only by a turn of a methyl group. Every energy here is DFT's, but which sites a saddle joins, and the stability of each point in other directions, rest on that corrected potential. Routes that stop at a minimum beneath the surface weren't sought.", "left_out": "The energies have no zero-point or thermal part, and no spin–orbit coupling. The cell is neutral, and the surface has no defects but those named."}, "known_errors": ["Against 87 measured barriers on flat faces, mostly of metals, r²SCAN+rVV10's median error is 26% (0.08 eV), more often too high than too low, which misses our mark of 20%. Between cases that share an adatom or a substrate and differ by over 0.1 eV, it has the right order in 169 of 186 pairs, with a mean error of 47% of the mean difference. The measurements have errors too, and those of different laboratories sometimes differ severalfold. Only 9 of them aren't on metals (Ge(001), Si(001), TiO2(110), graphene), and there the median error is 31% (0.09 eV), or 26% in PBEsol.", "Against 26 measured adsorption energies of metal atoms, nearly all on metals, r²SCAN+rVV10's median error is 26% (0.53 eV; always guessing the measured median gives 15%), and it binds too strongly in 21. That misses our mark of 10%.", "A harder search from other starts, begun on another potential, was made for 19 random cases of this sort (4 slower ones, on the less symmetric faces above all, had not ended, and may do worse). It changed 1 of 18 barriers by over 0.03 eV (+0.12 eV), and 3 more had a value in only one of the searches. Rearranged structures are only met by chance, and it met one over 0.1 eV below the usual search's lowest in 4 of those cases. In one its lowest site was 0.1 eV (3%) lower.", "Thicker or wider slabs of this sort weren't tried with an adatom."], "meanings": "An adsorption energy is from the clean slab and the free atom, and is negative where the atom binds. A barrier for hopping is the highest saddle on the lowest route that was found from the adatom's lowest site to a copy of it, less that site's energy. A structure counts as rearranged, and not as a site, if an atom of the slab has left its place, or if the adatom lies over 2 Å below where it would touch the slab from above (by covalent radii). The capping C isn't counted in that height, so a site may lie between the caps or under them. At a site no such C has come off the slab. Hydrogen isn't counted in that height, and at a site the hydrogens may have turned, and one may have left its atom, by up to 4.2 Å.", "doubts": ["Some of these results are doubtful; see the notes after them."], "energies_eV": {"adsorption energy": {"r²SCAN+rVV10": -2.449, "rev-vdW-DF2": -2.738, "PBEsol": -3.817, "HSE06+D3(BJ)": -2.759}, "adsorption energy in a structure with a surface bond to H opened": {"r²SCAN+rVV10": -1.617}, "adsorption energy in the rearranged structure": {"r²SCAN+rVV10": -3.08}}, "not_found": ["r²SCAN+rVV10 has no barrier for hopping in the easiest direction, as its search ended with no route whose site and highest saddle it had both matched to converged ones."], "agreement_between_methods": ["The adsorption energy spans 1.368 eV among these 4 methods, or 47% of their mean size.", "They agree on the sign of each energy that more than one of them gives."], "sites_and_saddles_in_r²SCAN+rVV10": {"lowest site": {"nearest_neighbours_A": "1 H at 2.21, 2 H at 2.22, 1 Si at 2.53, 1 Si at 2.54, 1 Si at 2.55, 1 C at 2.64, 2 C at 2.65, 1 Si at 2.80, 1 Si at 2.81, 1 Si at 2.83", "height_over_the_clean_slab's_outermost_atom_A": -1.42, "most_displaced_atom_of_the_slab_but_any_H_that_keeps_its_bond": "C, by 0.25 Å", "adatom's_Hirshfeld_moment_muB": 1.13, "cell's_moment_muB": 2.0, "highest_filled_and_lowest_empty_level_at_the_sampled_k_points_from_the_vacuum_eV": {"r²SCAN+rVV10": [-2.66, -2.55], "HSE06+D3(BJ)": [-2.54, -2.4]}, "atoms_around_the_adatom_A": "Zr 0.00 0.00 0.00; H -0.06 -1.53 1.60; H 1.36 0.69 1.60; H -1.29 0.80 1.61; Si -2.04 1.16 -0.94; Si 2.02 1.22 -0.94; Si 0.02 -2.37 -0.95; C 2.07 1.31 0.99; C 0.08 -2.45 0.98; C -2.16 1.16 1.00; Si 1.98 -1.14 -1.63; Si -1.97 -1.17 -1.64; Si -0.01 2.30 -1.65; H 1.89 2.34 1.31; H 1.05 -2.84 1.29; H -2.99 0.52 1.30; H -2.34 2.17 1.35; H -0.70 -3.13 1.34; H 3.05 1.00 1.34; H -0.50 3.58 1.45; H 3.36 -1.35 1.45; H -2.85 -2.26 1.45"}, "rearranged structure": {"energy_over_the_lowest_site_eV": -0.631, "nearest_neighbours_A": "2 H at 2.29, 1 C at 2.32, 1 Si at 2.50, 1 Si at 2.63, 1 Si at 2.65, 1 C at 2.71, 1 C at 2.73, 1 H at 2.87, 1 H at 2.88, 1 Si at 2.91, 1 Si at 2.93", "height_over_the_clean_slab's_outermost_atom_A": -1.14, "most_displaced_atom_of_the_slab_but_any_H_that_keeps_its_bond": "C, by 2.11 Å, with its neighbours 3 H at 1.10, 1 Zr at 2.32 Å", "adatom's_Hirshfeld_moment_muB": 0.87, "cell's_moment_muB": 2.0, "atoms_around_the_adatom_A": "Zr 0.00 0.00 0.00; H -1.35 1.20 1.41; H 1.40 1.12 1.43; C 0.02 -0.61 2.24; Si -0.01 -2.24 -1.11; Si 1.99 1.25 -1.18; Si -2.04 1.23 -1.17; C -2.23 1.34 0.75; C 2.17 1.48 0.73; H -0.87 -1.21 2.46; H 0.89 -1.24 2.44; Si 1.91 -1.05 -1.93; Si -1.95 -1.05 -1.92; H 0.04 0.20 2.98; Si -0.02 2.35 -1.91; H -2.96 0.61 1.09; H 3.10 1.02 1.06; H 2.25 2.56 0.91; H -2.59 2.34 1.00; H -2.83 -2.16 1.13; H 3.42 -1.14 1.13; H -0.80 3.79 1.12"}, "structure with a surface bond to H opened": {"found": "Apart from the search, by a relaxation that began with the atom inside such a bond. Here one C–H bond has gone from 1.09 to 3.44 Å, with that H 1.88 Å from the adatom.", "nearest_neighbours_A": "1 H at 1.88, 1 C at 2.22", "height_over_the_clean_slab's_outermost_atom_A": 1.14, "most_displaced_atom_of_the_slab_but_any_H_that_keeps_its_bond": "H, by 2.94 Å, with its neighbours 1 Zr at 1.88 Å", "adatom's_Hirshfeld_moment_muB": 1.57, "atoms_around_the_adatom_A": "Zr 0.00 0.00 0.00; H 0.59 0.15 1.78; C 1.65 -0.09 -1.49; H -1.78 -0.96 -1.16; H -1.87 0.87 -1.16; H 2.22 0.78 -1.14; H 2.20 -0.98 -1.16; H 0.04 -2.54 -1.11; C -2.32 -0.07 -1.55; H 0.34 2.58 -1.14; H -3.33 -0.13 -1.15; H -1.32 3.18 -1.13; C -0.33 3.35 -1.55; Si 1.57 -0.06 -3.37; C -0.36 -3.46 -1.55; H -1.37 -3.60 -1.16; H 2.50 3.11 -1.13; Si -2.28 -0.06 -3.47"}}, "clean_surface": {"band_edges_on_a_Γ_centred_3x3_mesh_from_the_vacuum_eV": {"r²SCAN+rVV10": [-3.96, -2.72], "HSE06+D3(BJ)": [-4.23, -2.56]}, "the_same_at_the_k_points_of_the_adatom's_runs,_which_can_miss_the_edges": {"r²SCAN+rVV10": [-3.96, -2.73], "HSE06+D3(BJ)": [-4.23, -2.56]}}, "free_atom": {"moment_muB": {"r²SCAN+rVV10": 4.0, "rev-vdW-DF2": 2.0, "PBEsol": 4.0, "HSE06+D3(BJ)": 4.0}, "note": "Each is that method's lowest state, while the real atom has 2 unpaired electrons (by ASE's table)."}, "notes_on_the_results": {"doubts": ["The search's lowest site opens no bond of the surface's caps. A separate start, with the atom inside one of the surface's bonds to H, ended with one C–H bond open, 0.83 eV higher in r²SCAN+rVV10. That is only a local minimum, and other such structures, which can be far lower, weren't sought.", "The search in r²SCAN+rVV10 stopped at its limit of paths or time, with rival routes untraced, so a barrier may be too high.", "The search met a structure in which the atom has gone beneath the surface, or displaced or reacted with its atoms, and which is 0.63 eV lower in r²SCAN+rVV10. So any barriers are those of a metastable adatom, and the barrier to that structure, which wasn't calculated, may be lower.", "For the lowest site, the program warned in HSE06+D3(BJ) that the gap may close between the k-points."]}, "run_times": ["r²SCAN+rVV10 relaxation of a clean slab (99 atoms): 86 s on 16 vCPUs (AMD EPYC).", "search for sites and paths on the learned potential PET-MAD-S v1.6.0 (100 atoms): 11,049 s on 8 vCPUs (AMD EPYC).", "r²SCAN+rVV10 single points that steer the search in the DFT code, 17 runs (100 atoms): 127 to 595 s each on 16 vCPUs (AMD EPYC, AMD EPYC 9755, Intel Xeon, Intel Xeon 6975P-C, Intel Xeon Platinum 8488C).", "search for sites and paths on the learned potential PET-OMat-S v1.0.0, corrected to the DFT points so far (100 atoms): 24,529 s on 16 vCPUs (Intel Xeon).", "search for sites and paths on the learned potential PET-OMat-S v1.0.0, corrected to the DFT points so far (100 atoms): 20,958 s on 32 vCPUs (AMD EPYC).", "r²SCAN+rVV10 single points that steer the search in the DFT code, 10 runs (100 atoms): 14 to 29 s each on one H100.", "r²SCAN+rVV10 points that settle a minimum, and its search for lower states, in the DFT code, 4 runs (100 atoms): 37 to 58 s each on one H100.", "r²SCAN+rVV10 points that settle a saddle, and its search for lower states, in the DFT code, 2 runs (100 atoms): 34 to 73 s each on one H100.", "r²SCAN+rVV10 single point of a clean slab, with the search for lower states, in the DFT code (99 atoms): 66 s on 16 vCPUs (AMD EPYC).", "r²SCAN+rVV10 states of a free atom in the DFT code (1 atoms): 112 s on 8 vCPUs (AMD EPYC).", "r²SCAN+rVV10 single point of a clean slab, for its band edges, in the DFT code (99 atoms): 8 s on one H200.", "rev-vdW-DF2 relaxation of a clean slab, 2 runs (99 atoms): 27 to 141 s each on 16 vCPUs (AMD EPYC).", "rev-vdW-DF2 points that settle a minimum, and its search for lower states, in the DFT code, 2 runs (100 atoms): 51 to 128 s each on one H100.", "PBEsol relaxation of a clean slab, 2 runs (99 atoms): 20 to 105 s each on 16 vCPUs (AMD EPYC, Intel Xeon).", "PBEsol points that settle a minimum, and its search for lower states, in the DFT code, 2 runs (100 atoms): 35 to 78 s each on one H100.", "rev-vdW-DF2 single point of a clean slab, with the search for lower states, in the DFT code (99 atoms): 82 s on 16 vCPUs (AMD EPYC).", "rev-vdW-DF2 states of a free atom in the DFT code (1 atoms): 83 s on 8 vCPUs (AMD EPYC).", "PBEsol single point of a clean slab, with the search for lower states, in the DFT code (99 atoms): 137 s on 16 vCPUs (Intel Xeon).", "PBEsol states of a free atom in the DFT code (1 atoms): 55 s on 8 vCPUs (AMD EPYC).", "HSE06+D3(BJ) single point of a clean slab, with the search for lower states, in the DFT code (99 atoms): 576 s on 32 vCPUs (AMD EPYC 9755).", "HSE06+D3(BJ) states of a free atom in the DFT code (1 atoms): 553 s on 8 vCPUs (Intel Xeon).", "HSE06+D3(BJ) single point of a clean slab, for its band edges, in the DFT code (99 atoms): 78 s on 32 vCPUs (AMD EPYC 9755).", "HSE06+D3(BJ) single points, with the search for lower states, in the DFT code (100 atoms): 41 s on one H100."]}